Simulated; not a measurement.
{"formula": "Ag3P11", "space_group": "Cm", "property": "spontaneous polarisation and its reversal", "method": {"name": "r²SCAN, with a search for a non-polar structure from which the Berry phase could be followed, at 0 K", "program": "The DFT code, with our own scripts for that search"}, "notes": ["The reference was relaxed with its symmetry held, and is given with its own axes, origin and order of sites."], "caution": "Some of these results are doubtful; see the notes after them.", "values": {"spontaneous_polarisation_μC_per_cm2": null, "switching_barrier_upper_bound_meV_per_atom": null, "polar_well_depth_upper_bound_meV_per_atom": null, "ideal_switching_field_upper_bound_MV_per_cm": null, "reference_energy_above_the_crystal_meV_per_atom": 168, "reference_structure": {"space_group": "C2/m", "cell": {"a": 12.808, "b": 7.831, "c": 6.077, "beta": 116.14}, "sites": [["Ag", "2a", 0, 0, 0], ["Ag", "4i", 0.2909, 0, 0.6965], ["P", "2b", 0, 0.5, 0], ["P", "4i", 0.2102, 0, 0.2544], ["P", "8j", 0.0276, 0.2793, 0.6985], ["P", "8j", 0.2136, 0.2646, 0.7992]]}}, "structure": {"cell": {"a": 13.048, "b": 7.585, "c": 6.637, "beta": 118.92}, "sites": [["Ag", "2a", 0, 0, 0], ["Ag", "2a", 0.2929, 0, 0.027], ["Ag", "2a", 0.5896, 0, 0.7993], ["P", "2a", 0.0839, 0, 0.7258], ["P", "2a", 0.4926, 0, 0.0499], ["P", "2a", 0.811, 0, 0.0413], ["P", "4b", 0.0217, 0.2443, 0.5283], ["P", "4b", 0.081, 0.2711, 0.2634], ["P", "4b", 0.2635, 0.3506, 0.4993], ["P", "4b", 0.334, 0.2774, 0.2689]], "relaxed_in": "r²SCAN", "starting_structure": "a measured one from the Crystallography Open Database"}, "ground_state": {"method": "r²SCAN", "program": "dft", "energy_above_hull_meV_per_atom": 0, "magnetic_order": "none"}, "notes_on_the_results": {"notes": ["No polarisation or barrier is given. The reference is a non-polar structure halfway to the reversed crystal, but it has no gap, or one under 0.15 eV, in r²SCAN (whose gaps are usually too narrow). Routes that move the atoms far, as a large turn of a group does, or that shear the cell much, as sliding layers do, aren't tried.", "Another reference, in space group C2/m, lies 203 meV per atom above the crystal. It gives no polarisation, since it has no gap, or one under 0.15 eV, in r²SCAN (whose gaps are usually too narrow).", "With no path to it, a reference this high says little of how firmly the crystal is polar, and no depth is given for the polar well.", "The remaining notes are on the crystal's structure and ground state.", "At its size, the gap in r²SCAN is typically 20 to 40% too narrow, by our tests, and can be under half the real one."], "on_the_method": {"known_error": "In our tests on eight crystals a second program repeated the reference's energy within about 4 meV per atom, but those references all had sound paths to their crystals, and lay less than 200 meV per atom above them."}}, "run_times": {"this_property": ["The learned potential PET-OMat, screening of polarisation-switching paths (14 atoms, 2 paths): 18 s on 4 vCPUs (AMD EPYC).", "r²SCAN relaxation, 4 runs (14 atoms): from 19 s (144 k-points, 4 steps) to 52 s (144 k-points, 5 steps) on 16 vCPUs, summing to 2.4 min.", "r²SCAN single point, 2 runs (14 atoms, 384 k-points): 9 to 11 s each on 16 vCPUs (AMD EPYC).", "Together these used 44 vCPU-minutes."]}}